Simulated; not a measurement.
{"step": "AlHF* → AlH* + F*", "face": "CoAl(110)", "about": "Part of a network of reactions for the thermal atomic layer deposition of CoAl on itself. The slab was cut from the crystal at rev-vdW-DF2's lattice (a = 2.839 Å), and is 6.2 Å thick, with its lowest 50% of atoms held and Al and Co outermost. It's the face that NiAl and RhAl have lowest in rev-vdW-DF2, and its surface energy is 5% above that of CoAl's own lowest, (210), at the middle of the film's range of chemical potentials. In rev-vdW-DF2's tests of this slab with Cl, CO and an adatom, a finer k-mesh than the energies' moved an energy of adsorption by up to 0.02 eV (0.8%), a wider cell (where the site was the same) by 0.006 eV (0.3%), and more held layers by 0.04 eV (1.9%), where the percentages are of those energies' mean size. The clean slab has no moment in rev-vdW-DF2, but r²SCAN+rVV10 has a magnetic state that is 41 meV an atom lower, which isn't used.", "method": "Plane-wave PAW DFT in our DFT code. rev-vdW-DF2 made the structures and vibrations, from starts that learned potentials proposed, and r²SCAN+rVV10, optB88-vdW and RPBE are single points on those structures. optB88-vdW is close kin to rev-vdW-DF2, so their agreement shows little, and RPBE has no dispersion, so it binds large fragments too weakly. A star marks what is adsorbed. Each fragment is alone in its cell on a clean face, where a film that grows is crowded and rough. Energies are electronic, with no zero-point energy unless they say so. The slab is Al32Co32, with its lowest 32 atoms held, in a cell of 0.91 nm² by 22.5 Å, with a dipole correction. Its k-mesh is 2×2 shifted for structures and 3×3 shifted for energies, which are extrapolated from a Gaussian smearing of 0.2 eV. Each energy had a search for lower electronic states. rev-vdW-DF2's also tested for a magnet, and the other methods have spin only where it found one. Wavenumbers are with the slab held still, so by the reduced mass the stretch of a bond to one of its atoms is too low, by up to about half where that atom is much the lighter. Reactants and products are each at their lowest found, and apart, from runs that aren't among those timed here. Atoms count as bonded within 1.22 times the sum of their covalent radii plus 0.1 Å, and hollows of different stacking aren't told apart.", "search": "The learned potential PET-MAD began 18 scans and 40 guesses with the bonds half made, and refined the lowest, which it also tried at 24 other places. Another learned potential climbed from 32 copies of the lowest tops. DFT tried 3 of the lowest paths, and a lower one may exist. Moves between sites and conformers are taken to be faster than the step. One calculator jumped between all these structures, which is the likely cause of any warning on its trajectory's energy.", "known_errors": ["Against 15 barriers of small molecules on Ru, Rh, Ir and NiAl, derived from measurements (three are those of functionals that match molecular beams, one of them RPBE), the mean absolute error was 0.41 eV (46% of the mean size) in rev-vdW-DF2, 0.50 (55%) in r²SCAN+rVV10, 0.35 (39%) in optB88-vdW and 0.16 (18%) in RPBE. On average rev-vdW-DF2 put the 7 from the gas 0.56 eV (77%) too low, the 5 splittings on the surface 0.29 eV (31%) too low and the 3 recombinations 0.28 eV (22%) too high. In rev-vdW-DF2, 29 differences between them of over 0.2 eV (0.87 on average) were 58% off, and 86% had the right sign. So rev-vdW-DF2 missed our pass mark (0.2 eV and 25%, with differences under 50% off and 85% right in sign). RPBE met it. Trends between faces are barely tested. No measured case had a halogen, a precursor or a large ligand, or was on Mo or a silicide.", "In all 26 whole reactions that were checked against tabulated enthalpies (of metal halides, carbonyls and RuO₄), all four methods put the way from the gaseous precursor to the film too far uphill, by a mean 1.6 to 1.9 eV a molecule (47% to 57% of the mean size). Their spread doesn't show this error, and how it's shared among the steps is unknown.", "A random 162 steps were searched again on PET-MAD alone, about three times as hard and from another seed. In rev-vdW-DF2 its top was over 0.1 eV lower (about 14% of a typical barrier) in 24, and that much higher in 11. Only 10 of the lower ones were converged saddles that lead to the products, and those were at most 0.5 eV lower.", "As a test of the program alone, VASP made r²SCAN+rVV10 single points on the same structures for 1099 steps of smaller fragments without spin. Its barriers differed from our DFT code's by a mean 0.004 eV (0.6% of their mean size), and by at most 0.03."], "outcome": "The top is a saddle that was converged on DFT's forces, with a negative curvature along its mode. DFT relaxations from its two sides gave the structures before and after it. Those could stop at 0.05 eV/Å, so either may be a shelf and no true minimum.", "top_above_the_reactants_eV": {"rev-vdW-DF2": 1.52, "r²SCAN+rVV10": 1.65, "optB88-vdW": 1.43, "RPBE": 1.63, "range": "0.22 eV, 14% of their mean size (0.22 eV without RPBE)"}, "reaction_energy_eV": {"rev-vdW-DF2": 1.44, "r²SCAN+rVV10": 1.51, "optB88-vdW": 1.35, "RPBE": 1.56, "range": "0.21 eV, 14% of their mean size (0.16 eV without RPBE)", "signs": "agree"}, "rates": {"about": "By transition-state theory, at kT/h over the highest in free energy of the top and the two sides, with no tunnelling, diffusion or count of equivalent paths. Where two fragments meet, a constant is per site, and is to be multiplied by both coverages. The adsorbate's atoms vibrate harmonically on a rigid slab, with imaginary modes and those under 50 cm⁻¹ raised to that, which understates the entropy of what is loosely bound.", "°C": [200, 300, 400], "forward": {"rev-vdW-DF2_zero_point_change_to_the_top_eV": -0.02, "rev-vdW-DF2_prefactor_over_the_top_at_300_°C_per_s": "2.8e+12", "log10_rate_constant_per_s": {"rev-vdW-DF2": [-3.5, -0.7, 1.3], "r²SCAN+rVV10": [-5.0, -1.9, 0.3], "optB88-vdW": [-2.6, 0.1, 1.9], "RPBE": [-4.7, -1.7, 0.4], "range": [2.4, 2.0, 1.6], "range_without_RPBE": [2.4, 2.0, 1.6]}}, "backward": {"rev-vdW-DF2_zero_point_change_to_the_top_eV": -0.01, "rev-vdW-DF2_prefactor_over_the_top_at_300_°C_per_s": "4.3e+12", "log10_rate_constant_per_s": {"rev-vdW-DF2": [11.8, 12.0, 12.1], "r²SCAN+rVV10": [11.2, 11.5, 11.7], "optB88-vdW": [11.9, 12.0, 12.1], "RPBE": [12.0, 12.1, 12.2], "range": [0.8, 0.6, 0.5], "range_without_RPBE": [0.7, 0.5, 0.4]}}}, "in_rev-vdW-DF2": {"apart": {"AlHF*": "Al to 2 Al and 2 Co; H to 1 Co", "AlH*": "Al to 2 Al and 2 Co", "F*": "F to 1 Al and 1 Co"}, "along_the_path": {"before": {"eV_against_the_top_on_the_structures_mesh": -0.61, "parting_Al1–F2_Å": 1.81, "bonded": "Al to 2 Al and 2 Co; F to 1 Al"}, "top": {"eV_against_the_top_on_the_structures_mesh": 0.0, "parting_Al1–F2_Å": 2.72, "bonded": "Al to 2 Al and 2 Co; F to 1 Al"}, "after": {"eV_against_the_top_on_the_structures_mesh": -0.03, "parting_Al1–F2_Å": 3.07, "bonded": "Al to 2 Al and 2 Co; F to 1 Al and 1 Co"}}, "at_the_top": {"bonds_to_the_slab_Å": {"Al1–Co(s)": [2.37, 2.42], "Al1–Al(s)": [2.71, 2.8], "F2–Al(s)": [1.79]}, "own_bonds_Å": {"Al1–H3": 1.59}, "bader_charge_e": 0.05, "bader_charges_e": {"Al1": 1.61, "F2": -0.88, "H3": -0.68}, "work_function_eV": {"clean": 5.0, "with_it": 5.2}, "d_band_centre_of_the_bonded_atoms_when_clean_eV": -0.72, "largest_move_of_a_slab_atom_Å": 0.12, "wavenumbers_cm-1": "126i 93 120 164 309 413 418 459 1877", "structure_Å": "Al1 0.00 0.00 1.78; F2 -2.00 1.82 1.56; H3 0.05 -0.03 3.36; Al(s) -1.70 1.07 -0.03; Al(s) 1.67 -1.28 -0.07; Co(s) 0.80 1.05 -0.18; Co(s) -0.82 -1.22 -0.14"}}, "run_times": ["a search for a fragment's poses with the learned potential PET-MAD (67 atoms): 190 s on 16 vCPUs (Intel Xeon).", "a search for a step's saddles with the learned potential PET-MAD (67 atoms): 567 s on 16 vCPUs (AMD EPYC).", "rev-vdW-DF2 search for a saddle and its ends in our DFT code, with the learned potential PET-MAD choosing the steps (67 atoms): 523 s on 16 vCPUs (AMD EPYC).", "rev-vdW-DF2 relaxation of a slab in our DFT code (64 atoms): 17 s on 16 vCPUs (AMD EPYC).", "rev-vdW-DF2 single point on a slab in our DFT code, with a search for lower electronic states, 3 runs (64 to 67 atoms): 11 to 316 s each on 16 vCPUs (AMD EPYC).", "r²SCAN+rVV10 single point on a slab in our DFT code, with a search for lower electronic states, 2 runs (64 to 67 atoms): 62 to 96 s each on 16 vCPUs (AMD EPYC).", "optB88-vdW single point on a slab in our DFT code, with a search for lower electronic states, 2 runs (64 to 67 atoms): 23 to 26 s each on 16 vCPUs (AMD EPYC).", "RPBE single point on a slab in our DFT code, with a search for lower electronic states, 2 runs (64 to 67 atoms): 15 to 19 s each on 16 vCPUs (AMD EPYC).", "searches for saddles and their ends with a learned potential, and not DFT (67 atoms): 17 s on one shared H100.", "rev-vdW-DF2 force constants of an adsorbate by finite differences in our DFT code (67 atoms): 133 s on 16 vCPUs (AMD EPYC)."]}